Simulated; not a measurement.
{"formula": "AgCrS2", "space_group": "R3m", "property": "Bader charges", "method": {"name": "r²SCAN, with Bader's analysis of the density", "program": "our DFT code", "known_error": "In our tests on over 100 crystals, our DFT code's and VASP's mean charges of an element differed by 0.01 e in the median, and by about 0.3 e at most, in perchlorates, where our DFT code's match a calculation with all the electrons."}, "notes": ["Sites are numbered by element in the order of the structure's list, and are given only where an element's atoms differ by 0.05 e or more.", "A Bader charge is not an oxidation state: in a salt it's usually smaller, and in an alloy it also counts how the atoms share the space.", "Our own script averages the atoms' charges, and gives any maximum of the density on a bond between two like atoms of a non-metal or metalloid to those atoms.", "The remaining notes are on the crystal's structure and ground state.", "A real form can lie above another if it is made at high pressure or temperature. DFT can also misrank two forms, as r²SCAN puts rutile above anatase, and hcp Co above bcc.", "r²SCAN can choose the wrong magnetic order, or give one to a crystal that really has none."], "caution": "The crystal's structure or ground state is in some doubt; see the notes after the results.", "values": {"mean_charges_e": {"Ag": 0.44, "Cr": 1.41, "S": -0.92}, "charges_of_unlike_sites_e": {"S1": -0.96, "S2": -0.88}, "mean_basin_volumes_Å3": {"Ag": 20.8, "Cr": 9.6, "S": 21.5}}, "structure": {"cell": {"a": 3.529, "c": 20.385}, "sites": [["Ag", "3a", 0, 0, 0], ["Cr", "3a", 0, 0, 0.1536], ["S", "3a", 0, 0, 0.4207], ["S", "3a", 0, 0, 0.8816]], "relaxed_in": "r²SCAN", "starting_structure": "a measured one from the Crystallography Open Database"}, "ground_state": {"method": "r²SCAN", "program": "our DFT code", "energy_above_hull_meV_per_atom": 13, "magnetic_order": "antiferromagnetic"}, "notes_on_the_results": {"notes": ["The remaining notes are on the crystal's structure and ground state.", "The crystal lies 13 meV per atom above another structure of this formula, one built by analogy with a form of AuCrS₂, in space group R-3m.", "Without a U, the gap in r²SCAN of a compound with moments on an open d shell can be several times too narrow."]}, "run_times": {"this_property": ["Our DFT code, r²SCAN single point with Bader charges (8 atoms, 800 k-points, spin-polarised): 21 s on 16 vCPUs (AMD EPYC)."]}}